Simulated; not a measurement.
{"formula": "TlCe2Se6", "space_group": "Immm", "property": "electric field gradients and quadrupole couplings", "method": {"name": "r²SCAN+rVV10", "program": "dft", "known_error": "These runs use the DFT code's usual PAW data, as the ground state did."}, "notes": ["The gradients are for atoms at rest. Vzz is the tensor's principal value of largest size. A site's number counts its element's sites in the structure's order.", "Spin–orbit coupling is left out, which can move the gradients at and beside Tl and Ce. In our tests it moved some heavy elements' by next to nothing, and Bi's in Bi₂Se₃ by over half.", "We haven't compared a gradient at Tl with measurement, so the known error doesn't cover it.", "The gradients are those of the magnetic state, whose order, uneven filling of the orbitals or slight distortion can give a site a gradient or an asymmetry that the structure's symmetry forbids. Where it makes a site's atoms differ, the largest is given.", "The remaining notes are on the crystal's structure and ground state.", "r²SCAN leaves the 4f electron of trivalent Ce at the Fermi level, which can make an insulator a metal. A partly filled 4f shell has several states in r²SCAN, and a calculation can end in one that is up to 0.1 eV per atom above the lowest.", "r²SCAN+rVV10 can give a metal moments that are too large, or that the real one lacks, and can choose the wrong order."], "caution": "Some of these results are doubtful; see the notes after them.", "values": {"sites": {"Tl": {"Vzz_1e21_V_per_m2": 3.54, "asymmetry": 0.56}, "Ce": {"Vzz_1e21_V_per_m2": null}, "Se1": {"Vzz_1e21_V_per_m2": 1.65, "asymmetry": 0.56, "Vzz_axis": "along b"}, "Se2": {"Vzz_1e21_V_per_m2": 53.1, "asymmetry": 0.03, "Vzz_axis": "towards a neighbouring Se"}}}, "structure": {"cell": {"a": 4.186, "b": 5.72, "c": 21.262}, "sites": [["Tl", "2a", 0, 0, 0], ["Ce", "4j", 0.5, 0, 0.317], ["Se", "4i", 0, 0, 0.2207], ["Se", "8l", 0, 0.206, 0.4022]], "relaxed_in": "r²SCAN+rVV10", "starting_structure": "a calculated one, made by putting other elements into a structure from the Materials Project or the Crystallography Open Database and relaxing it with the learned potential PET-OMat"}, "ground_state": {"method": "r²SCAN+rVV10", "program": "dft", "energy_above_hull_meV_per_atom": 0, "magnetic_order": "ferromagnetic", "kind_of_order_is_decided_in_this_method": false}, "notes_on_the_results": {"notes": ["In 10²¹ V/m², Vzz comes out as −7.69 (asymmetry 0.92) at Ce. That isn't given as a value, since the f shell may be partly filled, and this calculation can't be relied on for which of its orbitals are filled.", "At Tl, a coarser mesh of k-points may change the gradient by up to a quarter, or by 0.04 × 10²¹ V/m² where it is small.", "Where the asymmetry is near 1, Vzz's sign and axis say little.", "The remaining notes are on the crystal's structure and ground state.", "The magnetic order is undecided, since the lowest states are too close to rank with confidence."]}, "run_times": {"this_property": ["r²SCAN+rVV10 single point with electric field gradients (9 atoms, 1,620 k-points, spin-polarised): 3.5 min on 16 vCPUs (Intel Xeon).", "r²SCAN+rVV10 single point with electric field gradients on a coarser k-mesh as a check (9 atoms, 768 k-points, spin-polarised): 60 s on 16 vCPUs (Intel Xeon).", "Together these used 71 vCPU-minutes."]}}